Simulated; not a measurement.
{"formula": "PbSe", "space_group": "Pm-3m", "property": "relaxed structure and formation energy", "method": {"name": "r²SCAN+rVV10", "program": "dft", "known_error": "On compounds with a large volume per atom in our tests, it missed measured formation enthalpies by 0.06 eV per atom and volumes by 1.7% on average. Its competing phases and elements may have used any of our builds. Put on one zero, their energies agreed within 0.13 meV per atom in nine of ten, but about one magnetic run in fifty ended in another state."}, "notes": ["A learned potential took the relaxation's first steps, and DFT finished it. No distortion of lower symmetry was looked for, except any that an order of spins or orbitals brings, so the crystal may be unstable against one.", "The values with spin–orbit coupling rest on a further run, with no atom moved. All the others leave it out. In our tests on four compounds of Pb, formation energies lay 0.12 eV per atom below measured enthalpies on average without the coupling, and 0.03 below with it.", "The hull is built from a list of measured and predicted phases of these elements, in the same method. Most of those were relaxed by a learned potential and then loosely by DFT, which in a few left the potential's cell as it was.", "Without spin–orbit coupling, which lowers free atoms of Tl, Pb, Bi and Po, the cohesive energy is too high.", "The states at the Fermi level are averaged over about 0.1 eV.", "The formation energy is relative to fcc Pb and trigonal Se."], "structure": {"cell": {"a": 3.739}, "sites": [["Pb", "1a", 0, 0, 0], ["Se", "1b", 0.5, 0.5, 0.5]], "relaxed_in": "r²SCAN+rVV10", "before_relaxation": {"source": "a calculated one from the Materials Project", "space_group": "Pm-3m", "cell": {"a": 3.784}, "sites": [["Pb", "1a", 0, 0, 0], ["Se", "1b", 0.5, 0.5, 0.5]]}}, "values": {"formation_energy_eV_per_atom": -0.431, "energy_above_hull_meV_per_atom": 238, "cohesive_energy_eV_per_atom": 3.33, "band_gap_eV": 0.0, "states_at_fermi_level_per_eV_per_atom": 0.31, "unenhanced_sommerfeld_coefficient_mJ_per_K2_per_mol_of_atoms": 0.73, "density_g_per_cm3": 9.09, "volume_Å3_per_atom": 26.14, "magnetic_order": "none", "formation_energy_with_spin_orbit_eV_per_atom": -0.338, "band_gap_with_spin_orbit_eV": 0.0, "states_at_fermi_level_with_spin_orbit_per_eV_per_atom": 0.37, "dimensions_of_bonding": 3, "is_polar": false, "nearest_neighbours_Å": {"Pb–Se": 3.24}, "neighbours": {"Pb": "8 Se at 3.24 Å and 6 Pb at 3.74 Å [PbSe₈ cube]", "Se": "8 Pb at 3.24 Å"}, "lowest_mixture_of_other_formulas": [{"formula": "PbSe2", "space_group": "I4/mcm", "share_of_atoms": 0.75, "formation_energy_eV_per_atom": -0.416, "structure_is_from": "the Materials Project"}, {"formula": "Pb", "share_of_atoms": 0.25}], "energy_above_that_mixture_meV_per_atom": -119}, "measured": ["Measured on PbSe (Fm-3m): band gap 0.28 eV (direct).", "Measured on PbSe (rocksalt, Fm-3m): band gap 0.26 eV (direct).", "Measured on PbSe (Fm-3m): band gap 0.26 eV (295 K, optical absorption edge).", "Measured on PbSe (Fm-3m): cohesive energy 523 kJ/mol (heats of formation).", "Measured on PbSe (cubic, Fm-3m): density 8.15 g/cm³.", "Measured on PbSe (clausthalite, Fm-3m): density 8.1 g/cm³ (288 K).", "Measured on PbSe (clausthalite, Fm-3m): density 8.08 g/cm³ (given as specific gravity, natural mineral).", "Measured on PbSe (Fm-3m): formation enthalpy -99.5 kJ/mol (298.15 K, recalculated from 473-573 K data, electrochemical cell).", "Measured on PbSe (NaCl type, Fm-3m): formation enthalpy -23.8 kcal/mol (298 K).", "Measured on PbSe (Fm-3m): formation enthalpy -100.3 kJ/mol, or -0.5198 eV/atom (single crystal, from cell data at 490-600 K, recalculated to 298.15 K, electrochemical cell).", "Measured on PbSe (Fm-3m): volume 28.67 Å³/atom (298 K, diffraction).", "Measured on PbSe (Fm-3m): volume 28.71 Å³/atom (diffraction)."], "notes_on_the_results": {"notes": ["Through its 8 Se, Pb shares faces with 6 Pb, edges with 12 Pb, and corners with 8 Pb.", "The crystal lies 238 meV per atom above another structure of this formula, a measured one (COD 9011360) in space group Fm-3m. That structure has a formation energy of −0.669 eV per atom and 28.9 Å³ per atom, and is listed with 2 atoms in its primitive cell. On its own mesh of k-points, that structure's gap is 0.9 eV in r²SCAN+rVV10 (a full calculation, which looks between those k-points, may find it up to 1 eV narrower, or closed).", "No moments survive from a start with parallel spins."]}, "run_times": {"relaxation_and_ground_state": ["r²SCAN+rVV10 single point, 3 runs (2 atoms): from 5 s (256 k-points, spin-polarised) to 5 s (11×11×11 k-mesh, light settings) on 4 vCPUs (AMD EPYC), summing to 15 s.", "r²SCAN+rVV10 relaxation, 2 runs (2 atoms, 4 steps): 7 s (13×13×13 k-mesh) and 10 s (4,394 k-points) on 4 vCPUs (AMD EPYC).", "r²SCAN+rVV10 single point with band energies (2 atoms, 864 k-points, bands at 146 k-points): 6 s on 4 vCPUs (AMD EPYC).", "r²SCAN+rVV10 single point with density of states (2 atoms, 2,916 k-points): 5 s on 4 vCPUs (AMD EPYC).", "r²SCAN+rVV10+SOC single point with density of states (2 atoms, 2,916 k-points): 7 s on 16 vCPUs (AMD EPYC).", "Together these used 4.7 vCPU-minutes."]}}